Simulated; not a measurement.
{"formula": "Sr3Ga2N4", "space_group": "Pnna", "property": "lattice thermal conductivity", "of": {"temperature_K": 600}, "method": {"name": "the phonons' Boltzmann equation with three-phonon, four-phonon and isotope scattering, and wave-like tunnelling between branches, on forces from r²SCAN", "program": "The DFT code, phono3py 4.13 and FourPhonon 1.3, with our own scripts for the force constants", "known_error": "In our test of r²SCAN near 300 K on 7 crystals with such strongly damped phonons, it was typically a factor of 1.4 from the measured value, and mostly too low."}, "notes": ["The conductivity is a mean over directions, for the perfect lattice as it is at 0 K, whether or not that survives to this temperature.", "The force constants were fitted to the forces in 40 randomly displaced supercells, with Born charges found by perturbation theory with r²SCAN.", "The strongest bonds set the cubic forces' share, which says little of a loosely held atom.", "The carriers' medians are weighted by the heat that each mode carries, and that of the free path needn't be the product of the other two. These medians follow whichever modes still carry the heat, so more scattering can raise them.", "Branches are counted from the lowest at each wavevector.", "The phonons' mesh has 175 wavevectors, and a listed mode's share of the heat is that of all its equivalent wavevectors together. The modes nearest Γ also stand for the longer waves that the mesh misses, so their shares, and those of the lowest frequencies, depend on the mesh.", "Tunnelling between branches is in the conductivity, and is left out of the shares of the heat and of the medians.", "An element's sites are numbered in the order in which the structure lists them.", "Wavevectors q are in the reciprocal axes of the conventional cell.", "The remaining notes are on the crystal's structure and ground state.", "The gap in r²SCAN is typically 20 to 30% too narrow, by our tests."], "caution": "Some of these results are doubtful; see the notes after them.", "structure": {"cell": {"a": 5.943, "b": 10.257, "c": 9.535}, "sites": [["Sr", "4c", 0.25, 0, 0.0959], ["Sr", "8e", 0.1093, 0.1545, 0.4126], ["Ga", "4c", 0.25, 0, 0.7704], ["Ga", "4d", 0.6612, 0.25, 0.25], ["N", "8e", 0.0079, 0.0955, 0.6684], ["N", "8e", 0.1254, 0.6469, 0.6245]], "relaxed_in": "r²SCAN", "starting_structure": "a measured one from the Crystallography Open Database"}, "values": {"conductivity_W_per_m_K": 1.6, "conductivity_by_axis_W_per_m_K": {"a": 1.6, "b": 2.0, "c": 1.3}, "isotopically_pure_conductivity_W_per_m_K": 1.6, "conductivity_in_100_nm_grains_W_per_m_K": 1.5, "conductivity_by_axis_within_one_100_nm_grain_W_per_m_K": {"a": 1.4, "b": 1.8, "c": 1.2}, "frequency_below_which_heat_is_carried_in_100_nm_grains_cm-1": {"50%": 58, "90%": 273}, "percent_of_heat_by_the_lowest_three_branches_in_100_nm_grains": 41, "lattice_thermal_diffusivity_mm2_per_s": 0.66, "isochoric_heat_capacity_MJ_per_m3_K": 2.44, "heat_carriers": {"median_free_path_nm": 9.3, "median_speed_km_per_s": 2.5, "median_lifetime_ps": 3.2, "percent_of_heat_capacity_that_carries_half_the_heat": 0.58}, "frequency_below_which_heat_is_carried_cm-1": {"50%": 53, "90%": 267}, "percent_of_heat_by_frequency_cm-1": {"0 to 50": 48, "50 to 100": 25, "100 to 150": 8, "150 to 200": 5, "200 to 250": 2, "250 to 300": 6, "300 to 350": 1, "over 350": 4}, "percent_of_heat_by_branch": {"1": 17, "2": 19, "3": 9, "4": 11, "5": 7, "6": 2, "7 to 108": 36}, "modes_that_carry_the_most_heat": [{"branch": 4, "at": "q = (1/7, 0, 0)", "equivalent_wavevectors": 2, "frequency_cm-1": 46, "speed_km_per_s": 5.6, "lifetime_ps": 9.6, "percent_of_heat": 5.0}, {"branch": 5, "at": "q = (1/7, 0, 1/5)", "equivalent_wavevectors": 4, "frequency_cm-1": 58, "speed_km_per_s": 5.1, "lifetime_ps": 5.3, "percent_of_heat": 3.6}, {"branch": 3, "at": "q = (0, 0, 1/5)", "equivalent_wavevectors": 2, "frequency_cm-1": 36, "speed_km_per_s": 5.0, "lifetime_ps": 9.2, "percent_of_heat": 3.3}, {"branch": 2, "at": "q = (0, 0, 1/5)", "equivalent_wavevectors": 2, "frequency_cm-1": 20, "speed_km_per_s": 2.8, "lifetime_ps": 22, "percent_of_heat": 2.3}, {"branch": 4, "at": "q = (0, 1/5, 1/5)", "equivalent_wavevectors": 4, "frequency_cm-1": 46, "speed_km_per_s": 4.5, "lifetime_ps": 4.9, "percent_of_heat": 2.3}, {"branch": 3, "at": "q = (0, 1/5, 0)", "equivalent_wavevectors": 2, "frequency_cm-1": 38, "speed_km_per_s": 5.5, "lifetime_ps": 6.0, "percent_of_heat": 2.3}, {"branch": 2, "at": "q = (1/7, 0, 0)", "equivalent_wavevectors": 2, "frequency_cm-1": 23, "speed_km_per_s": 2.9, "lifetime_ps": 17, "percent_of_heat": 2.3}, {"branch": 2, "at": "q = (0, 1/5, 1/5)", "equivalent_wavevectors": 4, "frequency_cm-1": 32, "speed_km_per_s": 3.2, "lifetime_ps": 9.4, "percent_of_heat": 2.3}], "heat_capacity_weighted_anharmonic_linewidth_percent_of_frequency": 5.3, "cubic_forces_at_classical_thermal_displacements_percent_of_harmonic": 23, "four_phonon_percent_of_heat_carrying_phonons_scattering": 11, "tunnelling_percent_of_conductivity": 36}, "ground_state": {"method": "r²SCAN", "program": "dft", "energy_above_hull_meV_per_atom": 0, "magnetic_order": "none"}, "notes_on_the_results": {"notes": ["The conductivity would be 9% higher without four-phonon scattering, and unchanged in the relaxation-time approximation.", "Our own correction for the longest sound waves, which phono3py's mesh samples poorly, gives 11% of the conductivity.", "The grains' walls are taken to scatter every phonon. The conductivity in grains includes 0.59 W/(m K) of tunnelling, which was calculated again with the walls' scattering added to the modes' widths. The values by axis within one grain include tunnelling.", "Tunnelling isn't calculated again for the mean values without four-phonon scattering and with one isotope of each element, but is held at 0.59 W/(m K).", "By the fitted force constants, the lowest optical mode at Γ is 36 cm⁻¹, with 76% of its kinetic energy on Sr (60% on Sr2 and 16% on Sr1) and 17% on Ga; and the lowest mode of the waves that double the cell, at q = (0, 0, 1/2), is 33 cm⁻¹, moving the atoms mostly along b, with 68% of its kinetic energy on Sr (43% on Sr2 and 24% on Sr1) and 24% on Ga (12% on Ga1 and 11% on Ga2). Under 40 cm⁻¹ the fit can be off by tens of cm⁻¹, and can hide a weak instability. A mode can be low because its atoms are heavy, so these shares needn't show which atom is held most loosely.", "At 600 K its phonons are strongly damped. Heat then also shifts their frequencies, which is left out, and can change the value by a third or more.", "A separate calculation of its harmonic spectrum, by frozen waves, found no imaginary mode at its own wavevectors.", "The remaining notes are on the crystal's structure and ground state.", "Learned potentials relaxed some other structures of this formula and put them higher, and DFT didn't calculate them, so one may still be lower."]}, "run_times": {"this_property": ["Drawing of randomly displaced supercells: 2 s on 4 vCPUs (AMD EPYC).", "r²SCAN single point, 44 runs: from 13 s (108 atoms, 2 k-points) to 59 s (180 atoms, 4 k-points) on 16 vCPUs (AMD EPYC), summing to 22 min.", "r²SCAN DFPT permittivity and Born charges with their ground state (36 atoms, 24 k-points, further k-points of its own for the field's response): 1.8 min on 16 vCPUs (AMD EPYC).", "phono3py and FourPhonon, phonon Boltzmann transport with three-phonon scattering and randomly sampled four-phonon processes, after a fit of force constants to given forces (36 atoms, 175 three-phonon q-points): 7.1 min on 16 vCPUs (AMD EPYC).", "Together these used 8.2 vCPU-hours."]}}